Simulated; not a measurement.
{"formula": "Ba6SbAs2P", "space_group": "P2_1/c", "property": "refractive index and optical absorption", "method": {"name": "r²SCAN+rVV10 by independent particles, moved to HSE06's gap, without excitons, local fields, phonons or spin–orbit coupling", "program": "dft", "known_error": "In our tests on 54 crystals with direct gaps over 1.2 eV, it missed the refractive index measured below the gap by 3% on average, while Abbe numbers were about a quarter too high, and absorption near the edge was often only half the measured."}, "notes": ["If p, d or f levels of Sb form a band edge, spin–orbit coupling mixes them, which can brighten a weak or forbidden transition, though not one that parity forbids, and can shrink the spread between polarisations.", "The onsets share the error of HSE06's gap. In our tests on 150 semiconductors to which it gave 1 to 4 eV, HSE06 missed the measured gap by 0.3 eV on average, and was up to about 1 eV too narrow in ionic ones.", "The remaining notes are on the crystal's structure and ground state.", "Without spin–orbit coupling, a narrow gap in r²SCAN+rVV10 of a compound of Sb, Te, Hg or Tl can be too wide as well as too narrow."], "values": {"refractive_index_at_long_wavelengths": 2.76, "electronic_permittivity": 7.59, "refractive_index_at_589_nm": 3.64, "refractive_index_at_589_nm_by_polarisation": {"nearly perpendicular to the bc plane": 3.49, "at 5° from c": 3.62, "along b": 3.82}, "birefringence_at_long_wavelengths": 0.08, "birefringence_at_589_nm": 0.334, "abbe_number": null, "onset_of_direct_absorption_at_1_per_μm_eV": 1.65, "onset_above_band_gap_eV": 0.29, "onset_of_direct_absorption_at_10_per_μm_eV": 2.02, "direct_absorption_at_589_nm_per_μm": 12, "efficiency_of_an_ideal_solar_cell_0.5_μm_thick_by_direct_absorption_percent": 24.1}, "structure": {"cell": {"a": 8.301, "b": 8.781, "c": 13.963, "beta": 123.76}, "sites": [["Ba", "4e", 0.1312, 0.1635, 0.4525], ["Ba", "4e", 0.2125, 0.7028, 0.3936], ["Ba", "4e", 0.4184, 0.1034, 0.2604], ["Sb", "2a", 0, 0, 0], ["As", "4e", 0.2086, 0.0659, 0.7257], ["P", "2d", 0.5, 0, 0.5]], "relaxed_in": "r²SCAN+rVV10", "starting_structure": "a calculated one from the Alexandria database"}, "ground_state": {"method": "r²SCAN+rVV10", "program": "dft", "energy_above_hull_meV_per_atom": 97, "magnetic_order": "none"}, "notes_on_the_results": {"notes": ["Every transition is moved up by 0.31 eV, which makes the least direct gap 1.36 eV, as in HSE06. That is also its band gap.", "The transition across r²SCAN+rVV10's least direct gap, at Γ, is weak: its Kane energy 2|p|²/m is 0.03 eV, as a mean over polarisations. The first transition at that point whose mean Kane energy is 1 eV or more lies 0.21 eV higher.", "Some polarisation reaches 1 per μm at 1.60 eV, and at 1.72 eV all of them do, a spread of 0.12 eV. The first polarisation lies along c and the last nearly perpendicular to the bc plane, 83° apart.", "Up to 8 eV, the mean ε₂, smoothed by 0.1 eV, has a peak of 10 at 3.4 eV.", "Light of 589 nm lies above the direct gap, so the index there is the real part of a complex one, which we haven't tested and which can change fast with the wavelength. The mean index doesn't rise from 656 nm to 486, where it is 3.54 and 3.25, so it has no Abbe number.", "Sunlight (AM1.5G) offers 34.4 mA/cm² above the band gap of 1.36 eV, of which a film 500 nm thick on a mirror, with no reflection at its front, absorbs 24.9. With only the radiative loss of a perfect absorber with that gap, a film's efficiency would be 24.1%.", "Spin–orbit coupling, which is left out, narrows the band gap by 0.05 eV, but hardly changes the least direct one."]}, "run_times": {"this_property": ["HSE06 single point with band energies (20 atoms, 12 k-points, bands at 7 k-points): 36 s on 32 vCPUs (AMD EPYC).", "r²SCAN+rVV10 single point with independent-particle optics (20 atoms, 24 k-points, 12-point k-mesh for the optics, 310 bands, k·p interpolation between the k-points): 62 s on 16 vCPUs (Intel Xeon).", "r²SCAN+rVV10 single point with independent-particle optics (20 atoms, 24 k-points, 1 k-point for the optics, 96 empty bands): 35 s on 16 vCPUs (AMD EPYC).", "Together these used 45 vCPU-minutes."]}}